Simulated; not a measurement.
{"formula": "Dy5Mg24", "space_group": "I-43m", "property": "Bader charges", "method": {"name": "r²SCAN, with Bader's analysis of the density", "program": "our DFT code", "known_error": "In our tests on ten compounds of lanthanides with 4f in the core, our DFT code's charge on the lanthanide was 0.03 to 0.08 e higher than VASP's, and no other element's differed by more."}, "notes": ["Sites are numbered by element in the order of the structure's list, and are given only where an element's atoms differ by 0.05 e or more.", "A Bader charge is not an oxidation state: in a salt it's usually smaller, and in an alloy it also counts how the atoms share the space.", "Our own script averages the atoms' charges, and gives any maximum of the density on a bond between two like atoms of a non-metal or metalloid to those atoms.", "Electrons between the atoms, as in an electride, count as an atom's unless the density has a maximum there.", "The remaining notes are on the crystal's structure and ground state.", "Dy is calculated as trivalent, with its 4f electrons held in the core, so their moment and levels are left out. Its PAW file is pslibrary's, regenerated with an added f projector that was set by agreement with VASP."], "caution": "Some of these results are doubtful; see the notes after them.", "values": {"mean_charges_e": {"Dy": 0.84, "Mg": null}, "charges_of_unlike_sites_e": {"Dy1": 0.99, "Dy2": 0.8}, "mean_basin_volumes_Å3": {"Dy": 25.6, "Mg": 20.9}, "electrons_outside_the_atoms_per_formula_unit": null}, "structure": {"cell": {"a": 11.227}, "sites": [["Dy", "2a", 0, 0, 0], ["Dy", "8c", 0.187, 0.187, 0.187], ["Mg", "24g", 0.0901, 0.0901, 0.7188], ["Mg", "24g", 0.1435, 0.1435, 0.4677]], "relaxed_in": "r²SCAN", "starting_structure": "a calculated one from the Materials Project"}, "ground_state": {"method": "r²SCAN", "program": "our DFT code", "energy_above_hull_meV_per_atom": 8, "magnetic_order_without_4f_moments": "none"}, "notes_on_the_results": {"notes": ["The density has maxima away from the nuclei, whose 7.78 electrons per formula unit belong to no atom.", "Some are so faint that a small change of the density could remove them. Mg has +0.15 e with them and about −0.18 without, so its charge is not settled.", "The basins leave out 11% of the cell, where the density is under 0.001 electrons per bohr³ or belongs to no atom."]}, "run_times": {"this_property": ["Our DFT code, r²SCAN single point with Bader charges (29 atoms, 5×5×5 k-mesh): 53 s on 16 vCPUs (AMD EPYC)."]}}